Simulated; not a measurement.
{"formula": "Ag2InGaSe4", "space_group": "I-4", "property": "quasiparticle band gap", "method": {"name": "G₀W₀ from r²SCAN with the DFT code's correction for the incomplete basis, without phonons or spin–orbit coupling, but for the values that name the coupling", "program": "The DFT code, with the basis correction from", "known_error": "In our tests on 29 compounds of Ag, G₀W₀ from r²SCAN with the basis correction and the self-energy's diagonal alone missed 16 measured band gaps by 0.2 eV on average (by 7% in the median) and by 0.4 at worst, and was too wide in 4 and too narrow in 12. It lay from 0.27 eV below to 0.70 eV above the 13 measured optical gaps, which excitons can lower, and differed from them by 9% in the median. Spin–orbit coupling was included in those tests."}, "notes": ["For the gap with spin–orbit coupling, each band edge is moved as the coupling moves it in r²SCAN."], "structure": {"cell": {"a": 6.048, "c": 11.377}, "sites": [["Ag", "2a", 0, 0, 0], ["Ag", "2c", 0, 0.5, 0.25], ["In", "2b", 0, 0, 0.5], ["Ga", "2d", 0, 0.5, 0.75], ["Se", "8g", 0.2316, 0.2643, 0.6312]], "relaxed_in": "r²SCAN+rVV10", "starting_structure": "a calculated one from the Materials Project"}, "values": {"band_gap_eV": 1.39, "gap_type": "direct", "valence_top_at": "Γ", "conduction_bottom_at": "Γ", "least_direct_gap_eV": 1.39, "numerical_error_eV": 0.25, "quasiparticle_weight_at_valence_top": 0.75, "quasiparticle_weight_at_conduction_bottom": 0.79, "gap_between_the_same_states_in_r²SCAN_eV": 0.64, "gap_between_the_same_states_with_bare_exchange_eV": 6.6, "band_gap_with_spin_orbit_eV": 1.35, "least_direct_gap_with_spin_orbit_eV": 1.35}, "measured": ["Measured on AgGa0.5In0.5Se2 (alloy, I-42d): band gap 1.4 eV (optical transmission edge)."], "ground_state": {"method": "r²SCAN+rVV10", "program": "dft", "energy_above_hull_meV_per_atom": 1, "band_gap_eV": 0.61, "magnetic_order": "none"}, "notes_on_the_results": {"notes": ["G₀W₀ starts from r²SCAN without rVV10, whose gap on this structure is 0.64 eV.", "On 128 k-points, with the screening and the empty bands cut off at 100 eV, G₀W₀'s gap is an unconverged 1.09 eV between the final edge states. Extrapolating the mesh, from 64 and 128 points, changes that by +0.05 eV. The DFT code's own correction for the incomplete basis, taken from two further runs on that finer mesh, one without it and one with it and with the program's own choice of bands and screening cutoff, changes it by +0.26 eV. The numerical error is about ±0.25 eV, mostly from the basis. The basis's share of that error isn't measured for this crystal, but is taken as 40% of the correction, and at least 0.25 eV.", "The compact d levels of Ag converge very slowly with the basis in GW, so where they form a band edge, the gap rests on the DFT code's correction for that basis, and may be off by a few tenths of an eV.", "As is usual, this G₀W₀ takes only the self-energy's diagonal, and linearises the quasiparticle equation. The weights Z are from the runs without the basis correction.", "The DFT code gives the quasiparticle levels and their correction for the basis, and our own scripts extrapolate them in k-points and interpolate them onto a denser mesh of k-points."]}, "run_times": {"this_property": ["G₀W₀@r²SCAN quasiparticle energies with their ground state (8 atoms, 32 k-points, 537 bands, 100 eV screening cutoff): 45 s on 4 vCPUs (AMD EPYC).", "G₀W₀@r²SCAN quasiparticle energies with their ground state (8 atoms, 4×4×4 k-mesh, 537 bands, 100 eV screening cutoff): 25 s on 16 vCPUs (AMD EPYC).", "G₀W₀@r²SCAN quasiparticle energies with their ground state (8 atoms, 128 k-points, 537 bands, 100 eV screening cutoff): 47 s on 60 vCPUs (Intel Xeon).", "r²SCAN+rVV10 single point with band energies, 3 runs (8 atoms, 5×5×5 k-mesh): from 10 s (bands at 12 k-points) to 13 s (bands at 11 k-points) on 4 vCPUs (AMD EPYC), summing to 34 s.", "G₀W₀@r²SCAN quasiparticle energies without the basis correction, with their ground state (8 atoms, 128 k-points, 537 bands, 100 eV screening cutoff): 13 min on 4 vCPUs (Intel Xeon).", "G₀W₀@r²SCAN quasiparticle energies with the basis correction, with their ground state (8 atoms, 128 k-points, 341 bands, 100 eV screening cutoff): 12 min on 4 vCPUs (Intel Xeon).", "r²SCAN single point, 2 runs (8 atoms): 7 s (4×4×4 k-mesh) and 19 s (200 k-points) on 4 vCPUs (AMD EPYC).", "r²SCAN single point with band energies, 2 runs (8 atoms, 5×5×5 k-mesh): 12 s (bands at 3 k-points) and 23 s (bands at 97 k-points) on 4 vCPUs (AMD EPYC).", "r²SCAN+SOC single point with band energies (8 atoms, 75 k-points, with a search for the band edges over many further k-points): 14 s on 16 vCPUs (AMD EPYC).", "r²SCAN single point with band energies (8 atoms, 5×5×5 k-mesh, bands at 1 k-point): 11 s on 4 vCPUs (AMD EPYC).", "Together these used 2.8 vCPU-hours."]}}